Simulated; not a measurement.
{"material": "amorphous SiO₂/largely crystalline HfO₂ with an oxide layer of 75% Tb and 25% Mg", "family": "dipole layers between amorphous silica and largely crystalline hafnia", "design": {"dopant": "Tb", "codopant": "Mg", "share": 25}, "added_cations_1e14_per_cm2": {"Mg": 1.81, "Tb": 5.44}, "method": "Learned potentials made this structure. NEP89 quenched the two films, and PET-MAD relaxed them, and then, with every mass set to 25 u, melted the middle of the stack at 5000 K, held it at 3200 K for 4.5 ps, cooled it to 1400 K in 9 ps and then to 100 K, and relaxed it. r²SCAN in our DFT code at 500 eV (PAW, Γ point, dipole correction) then relaxed it for up to 12 steps, towards 0.12 eV/Å. Atoms tagged 0 stayed where the potentials put them, and those tagged 2 moved as one body. The undoped stacks' and crystalline oxides' values were calculated beforehand in our DFT code, with the same PAW files. A threshold shift is the vacuum step of a blank, which is the same stack with a layer of HfO₂, less this stack's. The learned potential is poor for open 4f shells, so it melted Y in place of Tb, and only the DFT relaxation tells the two apart. There Tb is trivalent, with its 4f electrons held in the core, so their levels are left out of the gap.", "check_against_measurements": "This method missed its check: for six elements, differences between mean shifts were 0.32 V off, where 0.25 was allowed and predicting no change gives 0.44. That supports a large change's direction, and not its size. The other quantities are unchecked. No measured shift was compared for Tb.", "limits": "There is no silicon channel, gate metal or fixed charge, and the layer was put at the interface by hand. The potentials have no explicit long-range electrostatics. PET-MAD's energies favour large dipoles more than r²SCAN's do, so it probably exaggerates differences between layers. The slab's free faces can set its gap. The melt's height is fixed by an assumed volume for each oxide, which the added thickness mostly repeats.", "note": "This is one small glass. Its step scatters from glass to glass by 0.6 to 1.2 V, depending on the layer, so only the mean of many is a prediction. A state's shares are as our DFT code divides it among the atoms, and another division would give other shares.", "caution": "Some of these results are doubtful; see the notes after them.", "zero_of_the_shifts": "The blank only adds HfO₂ to HfO₂, which should shift nothing, yet its vacuum step lies 0.26 ± 0.05 V from that of the stack with no layer, for an unknown cause. So the zero of these shifts is unsure by about that much, and those from the blank were mostly more negative than the measured ones.", "threshold_shift_of_all_cells_V": {"mean": -0.389, "standard_error": 0.071, "cells": 128, "mean_from_the_stack_with_no_layer": -0.124}, "r2SCAN": {"vacuum_step_hafnia_less_silica_eV": -1.93, "slab_gap_eV": 3.665, "highest_filled_state_shares": {"Si": 0.04, "O": 0.95, "Hf": 0.0, "Tb": 0.01, "Mg": 0.0}, "lowest_empty_state_shares": {"Si": 0.0, "O": 0.4, "Hf": 0.6, "Tb": 0.0, "Mg": 0.0}, "threshold_shift_V": -0.212, "largest_force_left_eV_per_angstrom": 0.106, "dopants": {"Mg": {"effective_coordination_number": 4.39, "oxygen_bond_angstrom": 2.043, "share_of_its_oxygens_on_Si": 0.8, "share_of_its_oxygens_on_Hf": 0.3}, "Tb": {"effective_coordination_number": 5.12, "oxygen_bond_angstrom": 2.295, "share_of_its_oxygens_on_Si": 0.6, "share_of_its_oxygens_on_Hf": 0.53}}, "Si_O_Si_bridges": 38, "oxygens_on_one_Si": 20, "O_O_bonds": 0}, "structure_from_the_learned_potentials": {"cell_angstrom": [10.5, 10.5, 29.0], "elements": "Si Si O O O Si O Si Si O O Si O O Si O O O O O O Si O O Si Si Si Si O O O Si O O O O Si O Si O O O O O Si O O O Si O O Si O Si O O Si O O O Si O Si O O O O O Si O Si O Hf O Hf O O O O O O O O O Hf Hf Hf Hf O O O O O O O Hf Hf Hf O O O O O Hf Hf O O O O Hf O Hf O O O Hf O Hf Hf O Hf O O Hf O O O O Hf Hf Hf O Hf O O O O O Hf O Hf O O O Tb O Tb Mg O Tb O Tb O O O Mg O O Tb O Tb O O", "tags": "1101001110111000010010110100001001100010000000110111110001011111001110111111111111212121212221121122212222212222121221221212122121211121211112221111111111111111111", "positions_angstrom": [[7.493, 4.95, 12.606], [5.87, 7.636, 9.741], [6.332, 1.3, 5.394], [3.605, 5.92, 13.307], [5.314, 8.679, 8.601], [4.929, 1.329, 6.247], [2.233, 5.757, 16.147], [7.55, 2.86, 10.294], [3.073, 1.994, 12.973], [9.841, 3.925, 7.121], [6.242, 1.952, 10.274], [10.429, 4.332, 12.758], [1.043, 5.547, 12.657], [1.359, 10.039, 5.64], [8.41, 9.022, 7.588], [3.289, 8.158, 5.82], [5.456, 6.79, 6.617], [7.494, 3.6, 11.74], [3.045, 9.826, 7.833], [9.927, 9.384, 7.159], [4.6, 6.746, 10.207], [8.284, 3.799, 7.582], [2.634, 3.538, 12.733], [10.494, 3.312, 11.55], [10.483, 0.13, 6.285], [0.756, 6.378, 16.48], [7.74, 1.018, 6.168], [6.879, 6.454, 7.311], [4.402, 2.863, 6.327], [0.426, 1.409, 7.155], [0.415, 0.696, 10.614], [3.821, 6.833, 6.6], [3.861, 0.31, 5.557], [7.69, 10.478, 16.21], [8.179, 2.078, 14.445], [8.003, 7.577, 6.983], [0.567, 2.962, 7.547], [3.082, 6.84, 8.078], [10.371, 2.16, 10.404], [7.867, 2.301, 7.154], [8.279, 9.181, 9.18], [9.19, 0.723, 5.414], [6.716, 6.516, 8.93], [3.444, 5.372, 5.973], [4.472, 10.071, 8.606], [1.948, 3.514, 6.972], [0.076, 3.442, 14.081], [4.238, 10.36, 10.196], [2.856, 9.693, 6.203], [7.148, 6.186, 11.628], [8.784, 1.814, 10.297], [3.56, 5.829, 9.35], [6.545, 8.488, 11.04], [7.106, 1.012, 15.065], [8.104, 3.951, 9.174], [0.556, 2.949, 9.165], [3.469, 4.04, 6.923], [10.214, 6.754, 15.315], [7.447, 10.14, 6.95], [7.798, 7.929, 13.519], [9.546, 2.748, 15.091], [2.655, 1.116, 11.686], [2.641, 5.134, 12.304], [9.101, 5.249, 12.952], [3.98, 4.497, 8.428], [5.157, 0.792, 7.781], [2.704, 5.278, 10.652], [0.217, 5.312, 17.648], [3.043, 10.035, 11.394], [7.414, 4.981, 6.886], [7.731, 7.667, 11.929], [9.29, 7.846, 11.515], [7.765, 6.648, 19.433], [2.509, 1.139, 14.287], [7.573, 1.248, 19.561], [5.838, 1.803, 15.698], [4.163, 10.188, 17.672], [6.528, 0.079, 13.876], [2.136, 5.375, 19.549], [0.978, 0.047, 17.669], [5.808, 7.538, 19.786], [9.26, 2.62, 19.998], [2.341, 9.52, 23.598], [3.981, 7.571, 17.847], [2.339, 2.836, 22.072], [1.06, 10.129, 14.857], [5.838, 8.085, 22.078], [9.545, 0.368, 17.081], [4.089, 6.682, 21.592], [5.839, 2.499, 19.866], [9.341, 9.517, 23.603], [7.589, 9.204, 21.785], [2.338, 1.46, 23.545], [9.369, 7.851, 19.945], [0.43, 2.605, 18.053], [4.091, 0.171, 23.17], [2.408, 9.139, 18.007], [9.194, 3.864, 18.279], [2.34, 6.711, 23.548], [0.59, 9.204, 21.782], [0.592, 6.683, 21.591], [10.375, 1.404, 15.538], [0.589, 3.954, 21.78], [5.839, 2.837, 22.072], [7.59, 0.17, 23.171], [2.337, 4.269, 23.599], [7.588, 6.684, 21.592], [2.283, 7.911, 19.876], [4.088, 1.433, 21.588], [7.59, 5.42, 23.171], [0.592, 1.432, 21.587], [9.34, 2.836, 22.072], [9.379, 5.355, 19.71], [5.841, 4.265, 23.602], [6.077, 10.398, 19.234], [4.089, 5.42, 23.173], [7.591, 1.432, 21.588], [5.674, 8.75, 17.927], [0.59, 5.42, 23.17], [9.34, 6.707, 23.545], [0.78, 1.237, 19.488], [4.09, 3.954, 21.784], [0.61, 9.063, 13.4], [9.34, 8.086, 22.076], [9.29, 0.227, 19.073], [4.093, 9.207, 21.781], [9.34, 1.456, 23.541], [9.952, 9.332, 15.95], [2.341, 8.087, 22.075], [4.206, 1.124, 19.35], [0.59, 0.171, 23.168], [4.54, 4.833, 18.692], [3.874, 6.45, 19.543], [7.537, 7.842, 17.774], [5.839, 9.514, 23.606], [0.974, 7.61, 17.618], [9.34, 4.267, 23.6], [2.368, 2.541, 19.902], [5.789, 3.584, 17.706], [4.074, 2.391, 17.835], [0.501, 6.607, 19.447], [5.841, 1.454, 23.54], [7.59, 3.954, 21.782], [5.837, 6.706, 23.547], [10.364, 9.249, 10.23], [2.006, 8.998, 10.821], [2.366, 3.869, 18.026], [5.515, 3.381, 14.464], [9.12, 3.728, 16.247], [5.841, 0.486, 11.766], [7.671, 2.328, 17.886], [4.193, 6.372, 15.35], [4.698, 2.016, 13.184], [7.3, 4.943, 18.322], [6.568, 4.853, 13.875], [10.306, 7.262, 13.278], [2.584, 9.187, 15.751], [2.481, 0.012, 19.611], [4.4, 10.322, 14.9], [5.024, 4.48, 16.07], [8.08, 8.183, 15.59], [4.059, 9.732, 12.67], [5.609, 8.413, 15.864]]}, "structure_after_r2SCAN": {"cell_angstrom": [10.5, 10.5, 29.0], "elements": "Si Si O O O Si O Si Si O O Si O O Si O O O O O O Si O O Si Si Si Si O O O Si O O O O Si O Si O O O O O Si O O O Si O O Si O Si O O Si O O O Si O Si O O O O O Si O Si O Hf O Hf O O O O O O O O O Hf Hf Hf Hf O O O O O O O Hf Hf Hf O O O O O Hf Hf O O O O Hf O Hf O O O Hf O Hf Hf O Hf O O Hf O O O O Hf Hf Hf O Hf O O O O O Hf O Hf O O O Tb O Tb Mg O Tb O Tb O O O Mg O O Tb O Tb O O", "tags": "1101001110111000010010110100001001100010000000110111110001011111001110111111111111212121212221121122212222212222121221221212122121211121211112221111111111111111111", "positions_angstrom": [[7.434, 4.923, 12.534], [5.839, 7.618, 9.72], [6.332, 1.3, 5.394], [3.547, 5.908, 13.171], [5.314, 8.679, 8.601], [4.929, 1.329, 6.247], [2.106, 5.644, 15.943], [7.508, 2.841, 10.245], [3.019, 1.959, 12.874], [9.841, 3.925, 7.121], [6.197, 1.949, 10.171], [10.382, 4.324, 12.671], [0.984, 5.532, 12.542], [1.359, 10.039, 5.64], [8.41, 9.022, 7.588], [3.289, 8.158, 5.82], [5.456, 6.79, 6.617], [7.402, 3.548, 11.708], [3.045, 9.826, 7.833], [9.927, 9.384, 7.159], [4.586, 6.718, 10.2], [8.284, 3.799, 7.582], [2.595, 3.512, 12.634], [10.432, 3.242, 11.53], [10.483, 0.13, 6.285], [0.64, 6.278, 16.265], [7.74, 1.018, 6.168], [6.879, 6.454, 7.311], [4.402, 2.863, 6.327], [0.426, 1.409, 7.155], [0.366, 0.651, 10.537], [3.821, 6.833, 6.6], [3.861, 0.31, 5.557], [7.629, 10.467, 16.076], [8.183, 1.98, 14.201], [8.003, 7.577, 6.983], [0.567, 2.962, 7.547], [3.082, 6.84, 8.078], [10.327, 2.12, 10.357], [7.867, 2.301, 7.154], [8.279, 9.181, 9.18], [9.19, 0.723, 5.414], [6.716, 6.516, 8.93], [3.444, 5.372, 5.973], [4.472, 10.071, 8.606], [1.948, 3.514, 6.972], [0.088, 3.501, 14.029], [4.24, 10.371, 10.181], [2.856, 9.693, 6.203], [7.088, 6.151, 11.552], [8.736, 1.789, 10.258], [3.547, 5.826, 9.324], [6.532, 8.472, 10.99], [7.073, 1.017, 14.93], [8.104, 3.951, 9.174], [0.556, 2.949, 9.165], [3.469, 4.04, 6.923], [10.111, 6.716, 15.117], [7.447, 10.14, 6.95], [7.877, 7.935, 13.351], [9.508, 2.693, 14.89], [2.581, 1.065, 11.611], [2.574, 5.106, 12.2], [9.039, 5.208, 12.857], [3.98, 4.497, 8.428], [5.157, 0.792, 7.781], [2.624, 5.284, 10.566], [0.068, 5.212, 17.407], [3.032, 10.0, 11.335], [7.414, 4.981, 6.886], [7.742, 7.614, 11.784], [9.29, 7.699, 11.323], [7.645, 6.501, 19.208], [2.46, 1.12, 14.197], [7.481, 1.101, 19.323], [5.868, 1.904, 15.57], [4.071, 10.066, 17.439], [6.445, 0.045, 13.81], [2.012, 5.24, 19.261], [0.911, -0.06, 17.453], [5.683, 7.402, 19.569], [9.144, 2.494, 19.771], [2.225, 9.376, 23.351], [3.881, 7.427, 17.6], [2.223, 2.692, 21.826], [0.999, 10.062, 14.638], [5.723, 7.941, 21.831], [9.507, 0.384, 16.868], [3.973, 6.538, 21.345], [5.731, 2.357, 19.624], [9.225, 9.372, 23.356], [7.473, 9.06, 21.539], [2.223, 1.316, 23.298], [9.251, 7.717, 19.704], [0.283, 2.445, 17.797], [3.975, 0.027, 22.923], [2.307, 9.015, 17.767], [9.072, 3.746, 18.068], [2.224, 6.567, 23.301], [0.474, 9.06, 21.536], [0.476, 6.539, 21.344], [10.364, 1.356, 15.295], [0.473, 3.81, 21.533], [5.724, 2.693, 21.826], [7.475, 0.026, 22.924], [2.221, 4.125, 23.352], [7.472, 6.54, 21.345], [2.175, 7.773, 19.64], [3.972, 1.289, 21.342], [7.474, 5.276, 22.924], [0.476, 1.288, 21.34], [9.224, 2.692, 21.825], [9.268, 5.224, 19.495], [5.725, 4.121, 23.355], [5.973, 10.266, 19.02], [3.973, 5.276, 22.926], [7.475, 1.288, 21.341], [5.576, 8.622, 17.74], [0.474, 5.276, 22.923], [9.224, 6.563, 23.298], [0.711, 1.109, 19.259], [3.974, 3.81, 21.538], [0.55, 9.046, 13.149], [9.224, 7.942, 21.83], [9.206, 0.108, 18.844], [3.977, 9.062, 21.534], [9.224, 1.312, 23.294], [9.883, 9.333, 15.72], [2.225, 7.943, 21.828], [4.102, 1.005, 19.112], [0.475, 0.027, 22.922], [4.43, 4.679, 18.478], [3.752, 6.295, 19.297], [7.418, 7.698, 17.578], [5.723, 9.37, 23.36], [0.864, 7.505, 17.396], [9.224, 4.123, 23.353], [2.265, 2.416, 19.643], [5.69, 3.439, 17.442], [3.971, 2.244, 17.58], [0.383, 6.48, 19.203], [5.725, 1.31, 23.293], [7.474, 3.81, 21.536], [5.721, 6.562, 23.301], [10.417, 9.169, 10.132], [2.058, 8.936, 10.714], [2.276, 3.758, 17.688], [5.399, 3.393, 14.274], [8.966, 3.615, 16.047], [5.868, 0.454, 11.68], [7.592, 2.206, 17.682], [4.098, 6.379, 15.213], [4.643, 1.971, 13.07], [7.181, 4.806, 18.102], [6.52, 4.866, 13.818], [10.228, 7.239, 13.118], [2.483, 9.064, 15.55], [2.394, -0.126, 19.396], [4.345, 10.282, 14.815], [4.829, 4.414, 15.893], [8.034, 8.15, 15.437], [4.021, 9.706, 12.62], [5.546, 8.362, 15.692]]}, "notes_on_the_results": {"known_limit": "Where our DFT code holds a lanthanide's 4f shell in the core, it uses pslibrary's PAW files with an added f projector. That projector was set by agreement with VASP, so a repeat in VASP isn't wholly independent. "}, "run_times": ["melt and quench of 2 cells with the learned potential PET-MAD, 64 runs (163 atoms): 2,876 to 5,284 s each on 4 vCPUs (AMD EPYC, Intel Xeon).", "r²SCAN relaxation in our DFT code, 128 runs (163 atoms): 132 to 1,214 s each on 16 vCPUs (AMD EPYC, Intel Xeon).", "HSE06 single point in our DFT code, 4 runs (163 atoms): 536 to 1,090 s each on 16 vCPUs (AMD EPYC, Intel Xeon)."]}